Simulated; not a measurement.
{"formula": "C14H13BrO4", "space_group": "P-1", "property": "Bader charges", "method": {"name": "r²SCAN+rVV10, with Bader's analysis of the density", "program": "our DFT code", "known_error": "In our tests on over 100 crystals, our DFT code's and VASP's mean charges of an element differed by 0.01 e in the median, and by about 0.3 e at most, in perchlorates, where our DFT code's match a calculation with all the electrons."}, "notes": ["Sites are numbered by element in the order of the structure's list, and are given only where an element's atoms differ by 0.05 e or more.", "A Bader charge is not an oxidation state: in a salt it's usually smaller, and in an alloy it also counts how the atoms share the space.", "Our own script averages the atoms' charges, and gives any maximum of the density on a bond between two like atoms of a non-metal or metalloid to those atoms.", "The remaining notes are on the crystal's structure and ground state.", "In a crystal of molecules, the gap in r²SCAN+rVV10 was typically 35 to 45% narrower than by G₀W₀ in our tests."], "values": {"mean_charges_e": {"C": 0.28, "H": 0.08, "O": -1.19, "Br": -0.09}, "charges_of_unlike_sites_e": {"C1": 1.68, "C2": -0.04, "C3": -0.17, "C4": 0.09, "C5": -0.03, "C6": 0.01, "C7": -0.03, "C8": -0.03, "C9": 0.01, "C10": 0.02, "C11": -0.12, "C12": 0.38, "C13": 0.4, "C14": 1.68, "O1": -1.23, "O2": -1.15, "O3": -1.22, "O4": -1.16}, "mean_basin_volumes_Å3": {"C": 9.6, "H": 6.1, "O": 15.3, "Br": 34.7}}, "structure": {"cell": {"a": 7.776, "b": 7.864, "c": 11.927, "alpha": 81.09, "beta": 77.59, "gamma": 61.87}, "sites": [["C", "2i", 0.0243, 0.4111, 0.1373], ["C", "2i", 0.2106, 0.398, 0.1622], ["C", "2i", 0.2094, 0.5029, 0.2557], ["C", "2i", 0.2114, 0.4925, 0.3676], ["C", "2i", 0.2234, 0.5926, 0.142], ["C", "2i", 0.2248, 0.6337, 0.4266], ["C", "2i", 0.2365, 0.5992, 0.5441], ["C", "2i", 0.2282, 0.8026, 0.3701], ["C", "2i", 0.2548, 0.7268, 0.6034], ["C", "2i", 0.2473, 0.9307, 0.4281], ["C", "2i", 0.2614, 0.8904, 0.5443], ["C", "2i", 0.2639, 0.9318, 0.9329], ["C", "2i", 0.3214, 0.3961, 0.8421], ["C", "2i", 0.3923, 0.2123, 0.1347], ["H", "2i", 0.0923, 0.7145, 0.1159], ["H", "2i", 0.148, 0.8921, 0.9317], ["H", "2i", 0.2035, 0.3701, 0.4207], ["H", "2i", 0.2319, 0.4704, 0.5893], ["H", "2i", 0.2147, 0.8364, 0.2798], ["H", "2i", 0.2649, 0.6999, 0.6941], ["H", "2i", 0.2512, 0.0595, 0.383], ["H", "2i", 0.2544, 0.0507, 0.8701], ["H", "2i", 0.2581, 0.9712, 1.0177], ["H", "2i", 0.323, 0.5256, 0.8624], ["H", "2i", 0.3449, 0.2916, 0.9159], ["H", "2i", 0.3632, 0.5856, 0.0968], ["H", "2i", 0.4332, 0.3296, 0.7688], ["O", "2i", 0.0178, 0.3093, 0.0736], ["O", "2i", 0.1349, 0.4432, 0.81], ["O", "2i", 0.3938, 0.056, 0.1483], ["O", "2i", 0.4469, 0.7605, 0.9029], ["Br", "2i", 0.288, 0.0637, 0.6255]], "relaxed_in": "r²SCAN+rVV10", "starting_structure": "a measured one from the Crystallography Open Database"}, "ground_state": {"method": "r²SCAN+rVV10", "program": "our DFT code", "energy_above_hull_meV_per_atom": 273, "magnetic_order": "none"}, "notes_on_the_results": {"notes": ["The remaining notes are on the crystal's structure and ground state.", "Its volume ends 7% smaller than in the measured structure from which it began. The calculation leaves out thermal and zero-point expansion."]}, "run_times": {"this_property": ["Our DFT code, r²SCAN+rVV10 single point with Bader charges (64 atoms, 75 k-points): 42 s on 16 vCPUs (AMD EPYC)."]}}